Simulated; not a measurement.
{"formula": "BaLu2Se4", "space_group": "Pnma", "property": "band gap under pressure", "method": {"name": "r²SCAN+rVV10, from cells of slightly less and more volume with the shape and atoms relaxed, at 0 K", "program": "dft", "known_error": "In our tests of r²SCAN on nine mostly stiff crystals without moments, the gap's dE/d ln V was on average 1.0 eV from the measured one and its dE/dP 7 meV per GPa, though a soft crystal's error per GPa can be many times that."}, "notes": ["The remaining notes are on the crystal's structure and ground state.", "The gap in r²SCAN+rVV10 is typically 20 to 30% too narrow, by our tests."], "values": {"gap_slope_with_pressure_meV_per_GPa": -51.9, "gap_slope_with_log_volume_eV": 3.13, "least_direct_gap_slope_with_log_volume_eV": 3.13, "hydrostatic_bulk_modulus_GPa": 60.3}, "structure": {"cell": {"a": 12.615, "b": 4.099, "c": 14.857}, "sites": [["Ba", "4c", 0.2396, 0.25, 0.1661], ["Lu", "4c", 0.0618, 0.25, 0.3914], ["Lu", "4c", 0.0797, 0.25, 0.901], ["Se", "4c", 0.0859, 0.25, 0.5759], ["Se", "4c", 0.2947, 0.25, 0.8426], ["Se", "4c", 0.3761, 0.25, 0.5252], ["Se", "4c", 0.4745, 0.25, 0.2834]], "relaxed_in": "r²SCAN+rVV10", "starting_structure": "a measured one from the Crystallography Open Database"}, "ground_state": {"method": "r²SCAN+rVV10", "program": "dft", "energy_above_hull_meV_per_atom": 0, "band_gap_eV": 1.62, "magnetic_order": "none"}, "notes_on_the_results": {"notes": ["With 2% less and more volume (steps of 0.02 in ln V), and the shape and atoms relaxed, the pressure changes by +1.26 and −1.16 GPa, which is a bulk modulus of 60.3 GPa. Each 1% of volume changes a by 0.38%, b by 0.33% and c by 0.29%.", "The r²SCAN+rVV10 gap changes by −64 meV when squeezed and by +61 meV when stretched, so dE/d ln V is 3.13 eV and dE/dP is −51.9 meV per GPa.", "The gap stays direct, so the least direct gap has nearly the same slope."]}, "run_times": {"this_property": ["r²SCAN+rVV10 relaxation in a fixed cell, 6 runs (28 atoms, 60 k-points): from 39 s (3 steps) to 3.0 min (4 steps) on 16 vCPUs (Intel Xeon), summing to 7.1 min.", "r²SCAN+rVV10 single point with band energies, 3 runs (28 atoms, 12 k-points, bands at 21 k-points): 22 to 44 s each on 16 vCPUs (Intel Xeon), summing to 90 s.", "Together these used 2.3 vCPU-hours."]}}